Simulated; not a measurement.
{"formula": "C16H18Cl2N2O10Pd", "space_group": "P-1", "property": "electric field gradients and quadrupole couplings", "method": {"name": "r²SCAN+rVV10", "program": "dft", "known_error": "In our tests on 74 crystals, 83 quadrupole couplings of various elements lay typically 10% from the measured ones, and within 25% four times in five, though small ones can be far off."}, "notes": ["The gradients are for atoms at rest. Vzz is the tensor's principal value of largest size. A coupling is the size of eQVzz/h, for the isotope's tabulated quadrupole moment Q (Stone, IAEA, INDC(NDS)-0833, 2021). A site's number counts its element's sites in the structure's order.", "Our tests had no ²H, and no ¹⁴N in a molecule. Where water or a CH₃, NH₃ or NH₄ group turns, a measured coupling is an average, and can be far smaller.", "The remaining notes are on the crystal's structure and ground state.", "In a crystal of molecules, the gap in r²SCAN+rVV10 was typically 35 to 45% narrower than by G₀W₀ in our tests."], "caution": "Some of these results are doubtful; see the notes after them.", "structure": {"cell": {"a": 4.892, "b": 7.688, "c": 13.87, "alpha": 97.47, "beta": 99.86, "gamma": 99.15}, "sites": [["N", "2i", 0.0053, 0.1387, 0.8868], ["H", "2i", -0.0146, 0.0648, 0.4183], ["H", "2i", 0.0478, 0.3846, 0.664], ["H", "2i", 0.0899, 0.646, 0.561], ["H", "2i", -0.0014, 0.2916, 0.3214], ["H", "2i", 0.1403, 0.3933, 0.1091], ["H", "2i", 0.2622, 0.4197, 0.42], ["H", "2i", 0.3799, 0.0079, 0.1916], ["H", "2i", 0.394, 0.292, 0.9547], ["H", "2i", 0.4126, 0.1762, 0.5105], ["Pd", "1a", 0, 0, 0], ["C", "2i", 0.0333, 0.316, 0.7268], ["C", "2i", 0.0751, 0.3147, 0.4014], ["C", "2i", 0.1971, 0.8157, 0.2743], ["C", "2i", 0.2046, 0.9027, 0.1927], ["C", "2i", 0.2286, 0.2661, 0.8891], ["C", "2i", 0.2488, 0.3581, 0.8101], ["C", "2i", 0.4413, 0.8658, 0.3587], ["C", "2i", 0.5009, 0.4959, 0.8113], ["O", "2i", 0.1564, 0.1569, 0.4327], ["O", "2i", 0.3039, 0.486, 0.1065], ["O", "2i", 0.3412, 0.0385, 0.649], ["O", "2i", 0.4018, 0.7955, 0.4374], ["O", "2i", 0.4759, 0.4222, 0.2566], ["Cl", "2i", 0.2228, 0.8014, 0.9162]], "relaxed_in": "r²SCAN+rVV10", "starting_structure": "a measured one from the Crystallography Open Database"}, "values": {"sites": {"N": {"Vzz_1e21_V_per_m2": -4.27, "asymmetry": 0.03, "isotope": "14N", "quadrupole_coupling_size_MHz": 2.11, "highest_NQR_line_MHz": 1.6}, "H1": {"Vzz_1e21_V_per_m2": 3.38, "asymmetry": 0.16, "isotope": "2H", "quadrupole_coupling_size_MHz": 0.234, "highest_NQR_line_MHz": 0.185}, "H2": {"Vzz_1e21_V_per_m2": 2.83, "asymmetry": 0.01, "isotope": "2H", "quadrupole_coupling_size_MHz": 0.195, "highest_NQR_line_MHz": 0.147}, "H3": {"Vzz_1e21_V_per_m2": 2.72, "asymmetry": 0.09, "isotope": "2H", "quadrupole_coupling_size_MHz": 0.188, "highest_NQR_line_MHz": 0.145}, "H4": {"Vzz_1e21_V_per_m2": 2.7, "asymmetry": 0.11, "isotope": "2H", "quadrupole_coupling_size_MHz": 0.187, "highest_NQR_line_MHz": 0.145}, "H5": {"Vzz_1e21_V_per_m2": 3.09, "asymmetry": 0.1, "isotope": "2H", "quadrupole_coupling_size_MHz": 0.214, "highest_NQR_line_MHz": 0.165}, "H6": {"Vzz_1e21_V_per_m2": 2.77, "asymmetry": 0.11, "isotope": "2H", "quadrupole_coupling_size_MHz": 0.191, "highest_NQR_line_MHz": 0.149}, "H7": {"Vzz_1e21_V_per_m2": 2.69, "asymmetry": 0.06, "isotope": "2H", "quadrupole_coupling_size_MHz": 0.186, "highest_NQR_line_MHz": 0.142}, "H8": {"Vzz_1e21_V_per_m2": 2.68, "asymmetry": 0.08, "isotope": "2H", "quadrupole_coupling_size_MHz": 0.185, "highest_NQR_line_MHz": 0.142}, "H9": {"Vzz_1e21_V_per_m2": 1.79, "asymmetry": 0.17, "isotope": "2H", "quadrupole_coupling_size_MHz": 0.124, "highest_NQR_line_MHz": 0.098}, "Pd": {"Vzz_1e21_V_per_m2": null}, "C1": {"Vzz_1e21_V_per_m2": 4.44, "asymmetry": 0.09}, "C2": {"Vzz_1e21_V_per_m2": 4.55, "asymmetry": 0.04}, "C3": {"Vzz_1e21_V_per_m2": 2.23, "asymmetry": 0.4}, "C4": {"Vzz_1e21_V_per_m2": 3.52, "asymmetry": 0.86}, "C5": {"Vzz_1e21_V_per_m2": 3.55, "asymmetry": 0.93}, "C6": {"Vzz_1e21_V_per_m2": 2.27, "asymmetry": 0.44}, "C7": {"Vzz_1e21_V_per_m2": 3.5, "asymmetry": 0.67}, "C8": {"Vzz_1e21_V_per_m2": 3.28, "asymmetry": 0.9}, "O1": {"Vzz_1e21_V_per_m2": -16.9, "asymmetry": 0.78, "isotope": "17O", "quadrupole_coupling_size_MHz": 10.5, "highest_NQR_line_MHz": 2.88}, "O2": {"Vzz_1e21_V_per_m2": 13.2, "asymmetry": 0.35, "isotope": "17O", "quadrupole_coupling_size_MHz": 8.16, "highest_NQR_line_MHz": 2.39}, "O3": {"Vzz_1e21_V_per_m2": -14.0, "asymmetry": 0.23, "isotope": "17O", "quadrupole_coupling_size_MHz": 8.65, "highest_NQR_line_MHz": 2.57}, "O4": {"Vzz_1e21_V_per_m2": 12.0, "asymmetry": 0.13, "isotope": "17O", "quadrupole_coupling_size_MHz": 7.43, "highest_NQR_line_MHz": 2.22}, "O5": {"Vzz_1e21_V_per_m2": -14.9, "asymmetry": 0.05, "isotope": "17O", "quadrupole_coupling_size_MHz": 9.25, "highest_NQR_line_MHz": 2.77}, "Cl": {"Vzz_1e21_V_per_m2": 16.9, "asymmetry": 0.39, "Vzz_axis": "towards a neighbouring Pd", "isotope": "35Cl", "quadrupole_coupling_size_MHz": 33.4, "highest_NQR_line_MHz": 17.1}}}, "ground_state": {"method": "r²SCAN+rVV10", "program": "dft", "energy_above_hull_meV_per_atom": 190, "magnetic_order": "none"}, "notes_on_the_results": {"notes": ["In 10²¹ V/m², Vzz comes out as −11.2 (asymmetry 0.14) at Pd. That isn't given as a value, since it's what is left of large parts that cancel, on which our codes have disagreed.", "By Löwdin's projections, Cl's p orbital along the axis of Vzz holds 1.66 electrons, and the two across it 1.93 each on average. These counts move charge from anions to cations, so they compare only between sites with like neighbours, and to about 0.03 electron. In our tests such counts followed large changes of a gradient, but not always those of about 10%.", "Where the asymmetry is near 1, Vzz's sign and axis say little.", "The remaining notes are on the crystal's structure and ground state.", "Its volume ends 6% smaller than in the measured structure from which it began. The calculation leaves out thermal and zero-point expansion."]}, "run_times": {"this_property": ["r²SCAN+rVV10 single point with electric field gradients (49 atoms, 96 k-points): 30 s on 16 vCPUs (AMD EPYC).", "r²SCAN+rVV10 single point (49 atoms, 96 k-points): 56 s on 16 vCPUs (AMD EPYC).", "Together these used 23 vCPU-minutes."]}}